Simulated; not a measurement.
{"formula": "ZrTaSb", "space_group": "I4/mmm", "property": "electric field gradients and quadrupole couplings", "method": {"name": "r²SCAN", "program": "dft", "known_error": "In our tests on 74 crystals, 83 quadrupole couplings of various elements lay typically 10% from the measured ones, and within 25% four times in five, though small ones can be far off."}, "notes": ["The gradients are for atoms at rest. Vzz is the tensor's principal value of largest size. A coupling is the size of eQVzz/h, for the isotope's tabulated quadrupole moment Q (Stone, IAEA, INDC(NDS)-0833, 2021).", "Spin–orbit coupling is left out, which can move the gradients at and beside Ta and Sb. In our tests it moved some heavy elements' by next to nothing, and Bi's in Bi₂Se₃ by over half."], "caution": "Some of these results are doubtful; see the notes after them.", "values": {"sites": {"Zr": {"Vzz_1e21_V_per_m2": -7.88, "asymmetry": 0.0, "isotope": "91Zr", "quadrupole_coupling_size_MHz": 33.5, "highest_NQR_line_MHz": 10.1}, "Ta": {"Vzz_1e21_V_per_m2": -25.5, "asymmetry": 0.21, "isotope": "181Ta", "quadrupole_coupling_size_MHz": 1956, "highest_NQR_line_MHz": 417}, "Sb": {"Vzz_1e21_V_per_m2": 0.07, "asymmetry": 0.0, "Vzz_axis": "along c (towards a neighbouring Zr)", "isotope": "121Sb", "quadrupole_coupling_size_MHz": 0.958, "highest_NQR_line_MHz": 0.287}}}, "structure": {"cell": {"a": 4.115, "c": 14.929}, "sites": [["Zr", "4e", 0, 0, 0.1646], ["Ta", "4c", 0, 0.5, 0], ["Sb", "4e", 0, 0, 0.3613]], "relaxed_in": "r²SCAN", "starting_structure": "a calculated one, made by putting other elements into a structure from the Materials Project or the Crystallography Open Database and relaxing it with the learned potential PET-OMat"}, "ground_state": {"method": "r²SCAN", "program": "dft", "energy_above_hull_meV_per_atom": 13, "magnetic_order": "none"}, "notes_on_the_results": {"notes": ["At Sb, a coarser mesh of k-points changes the gradient by 25%.", "By Löwdin's projections, Sb's p orbital along the axis of Vzz holds 1.25 electrons, and the two across it 1.23 each on average. These counts move charge from anions to cations, so they compare only between sites with like neighbours, and to about 0.03 electron. In our tests an imbalance of under 0.2 electron followed the gradient poorly.", "At Zr and Ta, a coarser mesh of k-points may change the gradient by up to a quarter, or by 0.04 × 10²¹ V/m² where it is small."]}, "run_times": {"this_property": ["r²SCAN single point with electric field gradients (6 atoms, 3,087 k-points): 8 s on 16 vCPUs (AMD EPYC).", "r²SCAN single point with electric field gradients (6 atoms, 1,728 k-points): 22 s on 4 vCPUs (AMD EPYC).", "r²SCAN single point (6 atoms, 800 k-points): 17 s on 4 vCPUs (AMD EPYC).", "Together these used 4.7 vCPU-minutes."]}}